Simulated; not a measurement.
{"formula": "BaAg2SnTeSe3", "space_group": "P1", "property": "surface energy and band edges", "of": {"face": "(1 0 0)", "terminations": ["half a plane of Ba, with Te at 0.75 Å beneath it as cut", "half a plane of Ba, with Se at 0.67 Å beneath it as cut"]}, "method": {"name": "r²SCAN+rVV10 on a slab", "program": "dft"}, "notes": ["The cut leaves half of one plane on each side, and a face that ends in a whole plane can have very different values.", "The cut breaks 7.3 Ba–Se (3.42 to 3.57 Å), 2.4 Ag–Se (3.06 Å), 2.4 Ag–Te (3.10 Å) and 2.4 Ba–Te (3.53 Å) bonds per nm², for the two new faces together.", "The slab's two sides differ, so its energy and stress are their means, and any pair of numbers is in the order of the terminations.", "The slab is bare and stoichiometric. A learned potential (PET-OMat) chose its cut.", "The values leave out spin–orbit coupling.", "The remaining notes are on the crystal's structure and ground state.", "r²SCAN+rVV10 puts Cu's and Ag's filled d levels too high, so such a compound's gap is typically 0.6 to 1.1 eV too narrow, and can close."], "caution": "Some of these results are doubtful; see the notes after them.", "structure": {"cell": {"a": 6.677, "b": 6.653, "c": 6.817, "alpha": 114.74, "beta": 111.59, "gamma": 101.14}, "sites": [["Ag", "1a", 0, 0, 0], ["Ag", "1a", 0.3322, 0.3687, -0.0003], ["Ba", "1a", 0.6723, 0.1804, 0.4763], ["Sn", "1a", 0.1966, 0.7089, 0.5165], ["Te", "1a", 0.8056, 0.3228, 0.0826], ["Se", "1a", 0.1681, 0.0848, 0.5194], ["Se", "1a", 0.2069, 0.7188, 0.8975], ["Se", "1a", 0.554, 0.6612, 0.4856]], "relaxed_in": "r²SCAN+rVV10", "starting_structure": "a calculated one from the Open Quantum Materials Database", "slab": {"atoms": 64, "thickness_A": 22.6, "surface_cell": {"a": 6.82, "b": 12.15, "gamma": 95.9}}}, "values": {"mean_surface_energy_J_per_m2": null, "ionisation_energy_eV": null, "electron_affinity_eV": null}, "ground_state": {"method": "r²SCAN+rVV10", "program": "dft", "energy_above_hull_meV_per_atom": 27, "magnetic_order": "none"}, "notes_on_the_results": {"notes": ["As cut, the slab seems to have an electric field inside, from a polar cut or from charge that passes between its sides, and it wasn't relaxed. Another termination of this face needn't have one. Such a field tilts a slab's levels, and makes its energy depend on its thickness. So its figures are unreliable, and none is given as a value."], "on_the_method": {"known_error": "None applies, since it gives no value."}}, "run_times": {"this_property": ["The learned potential PET-OMat, first guess at the structure, which DFT may not use (8 atoms): 8 s on 4 vCPUs (Intel Xeon).", "The learned potential PET-OMat, screening and relaxations of candidate slabs, 6 runs (at most 128 atoms): from 54 s (1 face) to 2.6 min (13 faces) on 16 vCPUs, summing to 8.0 min.", "r²SCAN+rVV10 single point, 27 runs: from 9 s (8 atoms, 128 k-points) to 5.5 min (64 atoms, 32 k-points, cell with vacuum) on 16 vCPUs, summing to 39 min.", "r²SCAN+rVV10 relaxation in a fixed cell, 4 runs (cell with vacuum): from 34 s (24 atoms, 9 k-points, 6 steps) to 14 min (64 atoms, 8 k-points, 12 steps) on 16 vCPUs, summing to 18 min.", "r²SCAN+rVV10 single point with band energies, 2 runs (cell with vacuum): 2.1 min (40 atoms, 16 k-points, bands at 20 k-points) and 5.1 min (64 atoms, 15 k-points, bands at 17 k-points) on 16 vCPUs (Intel Xeon).", "r²SCAN+rVV10 single point with band energies, 2 runs (8 atoms, bands at 1 k-point): 20 s (4×4×4 k-mesh) and 27 s (100 k-points) on 4 vCPUs (Intel Xeon).", "HSE06 single point with band energies (8 atoms, 4×4×4 k-mesh, bands at 2 k-points): 41 s on 16 vCPUs (AMD EPYC).", "HSE06 single point, 3 runs: from 27 s (8 atoms, 4×4×4 k-mesh) to 8.6 min (48 atoms, 6 k-points, cell with vacuum) on 16 vCPUs (AMD EPYC), summing to 10 min.", "Together these used 22 vCPU-hours.", "These runs were for 8 cuts of its faces together."]}}